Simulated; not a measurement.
{"formula": "ScZrV2O6", "space_group": "P1", "property": "lattice thermal conductivity", "of": {"temperature_K": 600}, "method": {"name": "the phonons' Boltzmann equation with three-phonon, four-phonon and isotope scattering but none by spins, and wave-like tunnelling between branches, on forces from r²SCAN+U", "program": "The DFT code, phono3py 4.13 and FourPhonon 1.3, with our own scripts for the force constants", "known_error": "Our test against measurement left out runs that failed such a check."}, "notes": ["The crystal is taken as perfectly ordered, and any mixing of its elements on one kind of site, as in a solid solution, would usually lower the conductivity, and greatly if their masses differ widely.", "The forces are those of the antiferromagnetic state that was calculated, at 0 K. Heat that the spins carry is left out, and so is their scattering of phonons. That scattering would lower the lattice's part, above all where the spins are disordered. In our test at 300 K, MnF₂, MnO and MnTe, and NiO and Fe₂O₃ with a U, came out at 0.7 to 1.4 times their measured conductivities, but Cr₂O₃ at 3.4 times.", "An element's sites are numbered in the order in which the structure lists them.", "Wavevectors q are in the reciprocal axes of the conventional cell.", "The remaining notes are on the crystal's structure and ground state.", "In our tests on oxides, the gap in r²SCAN with a U missed measured ones by 0.5 eV on average, and was about as often too wide as too narrow.", "r²SCAN+U can choose the wrong magnetic order, or give one to a crystal that really has none.", "With a U, an order of the d orbitals can distort a crystal far more than it really does."], "caution": "Some of these results are doubtful; see the notes after them.", "structure": {"cell": {"a": 5.232, "b": 5.249, "c": 5.595, "alpha": 117.37, "beta": 90.07, "gamma": 119.6}, "sites": [["Sc", "1a", 0, 0, 0], ["Zr", "1a", 0.5035, 0.9995, 0.5025], ["V", "1a", 0.2998, 0.5914, 0.8908], ["V", "1a", 0.7981, 0.5865, 0.3855], ["O", "1a", 0.0971, 0.7743, 0.1735], ["O", "1a", 0.1957, 0.7675, 0.6839], ["O", "1a", 0.3942, 0.4868, 0.1753], ["O", "1a", 0.5782, 0.4821, 0.6854], ["O", "1a", 0.6903, 0.0815, 0.181], ["O", "1a", 0.9031, 0.0932, 0.6814]], "relaxed_in": "r²SCAN+U (U = 1 eV on V)", "starting_structure": "a calculated one from the Alexandria database"}, "values": {"conductivity_W_per_m_K": null}, "ground_state": {"method": "r²SCAN+U", "program": "dft", "energy_above_hull_meV_per_atom": 38, "magnetic_order": "antiferromagnetic"}, "notes_on_the_results": {"notes": ["Those differ slightly, which adds to the error of any difference between the runs, and can by itself fail a check.", "The conductivity isn't settled, since the fitted force constants miss the cubic forces by 33.5%, where the limit is 25%. That is a failure of the fit, which in a magnet or a metal can come of the electrons changing their state as the atoms move.", "The solution itself came to 6.08 W/(m K), as a mean over directions. That and the figures below may be far off, and count as no values. The force constants were fitted to the forces in 142 randomly displaced supercells, with Born charges found by perturbation theory with PBEsol+U, on the crystal as relaxed in that, with a U of 2.4 eV on V.", "By direction, the solution came to 6.08 W/(m K) along a, 6.18 along b and 6.31 along c, and its principal values are 5.73, 6.15 and 6.34. The lowest lies 26° from the normal to b and c.", "The heat capacity is 3.40 MJ/(m³ K). In displacements as large as classical thermal motion's, the cubic forces are 24% of the harmonic ones. The strongest bonds set that figure, which says little of a loosely held atom. Over all the modes, most of which carry little heat, the phonons' widths are on average 2.7% of their frequencies. Four-phonon collisions make 5% of the scattering of those that carry the heat.", "Half of the heat is carried by phonons below 81 cm⁻¹, and nine tenths below 230, in a spectrum that reaches 654. Half is carried by free paths of over 30 nm, in modes that hold 0.61% of the heat capacity. Half is carried by phonons that are faster than 3.7 km/s, and half by those that live longer than 6.4 ps. These medians follow whichever modes still carry the heat, so more scattering can raise them.", "By frequency, in steps of 50 cm⁻¹ from zero, the shares of the heat are 19, 45, 20, 4, 5 and 3%, with 4% above 300. By branch, counted from the lowest at each wavevector, the first 6 carry 30, 25, 29, 1, 2 and 2%, and the other 24 together 11%.", "These are the 8 modes with the largest shares of the heat on this mesh of 1,089 wavevectors, each with its number of equivalent wavevectors, its frequency, speed and lifetime, and their joint share: branch 3 at q = (1/11, −1/11, 0), ×2, 54 cm⁻¹, 7.7 km/s, 24 ps, 2.9%; branch 3 at q = (0, 0, 1/9), ×2, 56 cm⁻¹, 6.9 km/s, 26 ps, 2.8%; branch 3 at q = (1/11, 0, 0), ×2, 53 cm⁻¹, 7.4 km/s, 24 ps, 2.8%; branch 3 at q = (0, 1/11, −1/9), ×2, 60 cm⁻¹, 7.7 km/s, 18 ps, 2.4%; branch 2 at q = (0, 1/11, 0), ×2, 30 cm⁻¹, 3.8 km/s, 51 ps, 1.5%; branch 1 at q = (1/11, −1/11, 1/9), ×2, 32 cm⁻¹, 3.6 km/s, 51 ps, 1.3%; branch 2 at q = (1/11, −1/11, 1/9), ×2, 35 cm⁻¹, 4.1 km/s, 39 ps, 1.3%; branch 2 at q = (1/11, 0, −1/9), ×2, 34 cm⁻¹, 3.9 km/s, 40 ps, 1.3%. The modes nearest Γ also stand for the longer waves that the mesh misses, so their shares, and those of the lowest frequencies, depend on the mesh.", "It would be 5% higher without four-phonon scattering, the same with one isotope of each element, and the same by relaxation times. Tunnelling between modes gives 8% of it, or 0.48 W/(m K), which is left out of the shares of the heat above. Our own correction for the longest sound waves, which phono3py's mesh samples poorly, gives 13% of the conductivity. In grains of 100 nm, whose walls scatter every phonon, it is 4.35 W/(m K), or 72% as much. That includes 0.48 W/(m K) of tunnelling, which was calculated again with the walls' scattering added to the modes' widths. Of the heat in those grains, tunnelling aside, half is carried below 99 cm⁻¹ and nine tenths below 251, and the lowest three branches carry 77%. Tunnelling isn't calculated again for the mean values without four-phonon scattering and with one isotope of each element, but is held at 0.48 W/(m K).", "By the fitted force constants, the lowest optical mode at Γ is 191 cm⁻¹, with 43% of its kinetic energy on Zr, 41% on V (35% on V2) and 10% on Sc; and the lowest mode of the waves that double the cell, at q = (0, 1/2, 0), is 114 cm⁻¹, with 50% of its kinetic energy on Zr, 22% on V (12% on V2 and 10% on V1) and 20% on O. A mode can be low because its atoms are heavy, so these shares needn't show which atom is held most loosely.", "A separate calculation of its harmonic spectrum, by frozen waves, found no imaginary mode at its own wavevectors.", "The remaining notes are on the crystal's structure and ground state.", "The crystal's relaxation began in space group R3 with 10 atoms in the primitive cell, and didn't keep that symmetry.", "Against the structure on which the magnetic orders were first compared, the lowest one's relaxation strains the crystal by up to 1.0%."]}, "run_times": {"this_property": ["Drawing of randomly displaced supercells: 4 s on 4 vCPUs (AMD EPYC).", "r²SCAN+U single point, 144 runs (spin-polarised): from 20 s (60 atoms, 2×2×2 k-mesh) to 6.1 min (100 atoms, 2×2×2 k-mesh) on 16 vCPUs, summing to 4.5 h.", "r²SCAN+U single point, 2 runs (100 atoms, 2×2×2 k-mesh, spin-polarised): 5.8 to 7.1 min each on 16 vCPUs (AMD EPYC).", "PBEsol+U single point, 4 runs (20 atoms, spin-polarised): from 14 s (24 k-points, light settings) to 43 s (48 k-points) on 4 vCPUs (Intel Xeon), summing to 1.7 min.", "PBEsol+U single point, 2 runs (20 atoms, spin-polarised): 18 s (192 k-points) and 42 s (168 k-points) on 16 vCPUs.", "PBEsol+U search for the lowest filling of the orbitals, 2 runs (20 atoms, 18 k-points, spin-polarised, light settings): 16 s to 1.9 min each on 4 vCPUs (Intel Xeon).", "PBEsol+U relaxation (20 atoms, 90 k-points, spin-polarised, 7 steps): 72 s on 16 vCPUs (Intel Xeon).", "PBEsol+U single point with band energies, 2 runs (20 atoms, 168 k-points, spin-polarised): 40 s (bands at 53 k-points) and 2.2 min (bands at 286 k-points) on 16 vCPUs (Intel Xeon).", "PBEsol+U DFPT permittivity and Born charges with their ground state (20 atoms, 108 k-points, further k-points of its own for the field's response, spin-polarised): 58 s on 16 vCPUs (AMD EPYC).", "phono3py and FourPhonon, phonon Boltzmann transport with three-phonon scattering and randomly sampled four-phonon processes, after a fit of force constants to given forces (10 atoms, 1,089 three-phonon q-points): 19 min on 16 vCPUs (AMD EPYC).", "Together these used 83 vCPU-hours."]}}